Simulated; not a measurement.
{"formula": "TaNb2O6", "space_group": "P4_2/mnm", "property": "vacancy", "of": {"defect": "Nb vacancy", "charge": 0}, "method": {"name": "r²SCAN supercell, relaxed in a fixed cell", "program": "dft", "known_error": "In 25 pure metals the vacancy's energy was 0.3 eV from the measured one on average and up to 1.1 eV off; no alloy or metallic compound was checked, and of magnetic compounds only two oxides, whose O vacancies were 0.3 and 0.9 eV too high."}, "notes": ["It is in a supercell of 72 atoms that repeats every 9.8 Å.", "In the compound the chemical potential of Nb is at most its element's, and wherever it is lower, the vacancy costs less by as much.", "The values leave out spin–orbit coupling."], "caution": "Some of these results are doubtful; see the notes after them.", "structure": {"cell": {"a": 4.923, "c": 8.823}, "sites": [["Ta", "2a", 0, 0, 0], ["Nb", "4e", 0, 0, 0.3492], ["O", "4f", 0.2798, 0.2798, 0], ["O", "8j", 0.2983, 0.2983, 0.3363]], "relaxed_in": "r²SCAN", "starting_structure": "a calculated one from the Alexandria database"}, "values": {"formation_energy_with_its_atom_put_in_its_element_eV": 1.28, "the_same_with_no_atom_moved_eV": 4.87, "element_as": "bcc Nb (space group Im-3m)", "change_of_net_moment_muB": null}, "ground_state": {"method": "r²SCAN", "program": "dft", "energy_above_hull_meV_per_atom": 37, "magnetic_order": "none"}, "notes_on_the_results": {"notes": ["The energy with no atom moved is rough, since it adds the gain by relaxing as found on the relaxation's coarser k-points.", "Relaxing moves the nearest atoms: 6 O by 0.01 to 0.20 Å outwards.", "Some of its spins oppose each other, with up to 0.2 μB on one atom.", "The final run's finer k-points raised the vacancy's energy by 0.09 eV, which is included. The vacancy is set against the supercell relaxed without it, which lies 0.05 eV under the undistorted crystal. A learned potential (PET-OMat) gave DFT its first guess, and found no other low minimum by pushing the atoms around this vacancy. From the undistorted crystal, DFT reached the same energy.", "It came out with a moment of 1.8 μB, which isn't settled, since r²SCAN gives false moments to some non-magnetic metals."]}, "run_times": {"this_property": ["The learned potential PET-OMat, relaxations of a supercell with a vacancy (71 atoms, 1 defect position): 61 s on 16 vCPUs (Intel Xeon).", "r²SCAN relaxation in a fixed cell, 4 runs (16 k-points): from 5 s (71 atoms, 9 steps) to 16 s (71 atoms, spin-polarised, 10 steps) on one H100 GPU, summing to 43 s.", "r²SCAN relaxation in a fixed cell, 2 runs (71 atoms, 16 k-points, spin-polarised, 9 steps): 1.7 to 3.8 min each on 16 vCPUs (Intel Xeon).", "r²SCAN relaxation in a fixed cell (71 atoms, 16 k-points, 11 steps): 5.2 min on 4 vCPUs (Intel Xeon Platinum 8124M).", "r²SCAN single point, 6 runs: from 33 s (71 atoms, 16 k-points, spin-polarised) to 7.6 min (72 atoms, 200 k-points) on 16 vCPUs, summing to 19 min.", "r²SCAN single point, 6 runs: from 8 s (18 atoms, 64 k-points) to 5.6 min (71 atoms, 16 k-points, spin-polarised) on 4 vCPUs (Intel Xeon), summing to 17 min.", "r²SCAN single point (71 atoms, 16 k-points, spin-polarised): 6 s on one H100 GPU.", "Together these used 8.3 vCPU-hours and 50 s of an H100.", "Its runs, timed or not, include those on the perfect crystal, but not any shared ones behind its element's energy."]}}